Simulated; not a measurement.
{"series": "Si–Si + H₂ → Si–H + H–Si, at the vacancy that O254 leaves in a stack of orthorhombic HfO₂(100) on amorphous SiO₂, and in stacks of the same bonding, by the share of Zr among Hf and Zr", "what_changes": "the share of Zr among Hf and Zr", "about": "These values are gathered from the members' own records, and the series may have further members that aren't given here. A pair of members is compared in the methods that have both. The methods disagree on it if two put it in opposite orders, each by more than any stated margin, and it's otherwise too close to tell if one is within that margin. Signs are counted likewise. A percentage is null where the mean size is within the margin. Agreement between methods doesn't show that they're right.", "quantities": [{"quantity": "the barrier from the start, in eV", "methods_and_checks": ["Plane-wave PAW DFT, with waves that fade out about a cutoff of 510 eV and end at 561, the one k-point (¼, ¼, ¼) and 0.01 eV of Gaussian smearing. A learned potential proposed each route, and r²SCAN and HSE06 each relaxed its ends and its elastic band, unless a member's note says otherwise. The other hybrids are single points on HSE06's path, and the other functionals on r²SCAN's. Each member has its own lowest route, so the partner atoms can differ, as well as what the series changes. A route has a start and an end. Each is this route's own local minimum, with the reactants or the products side by side, and their lowest form can lie well under it. A site alone was relaxed once from the clean stack's structure, with no search for lower forms. Against 10 measured activation energies of H₂'s reaction with dangling bonds and of the H's loss, with zero-point terms, HSE06 was 0.35 eV off on average (16% of their size). That missed our marks, but beat predicting no change between like cases. The others' mean misses were: HISS 0.36 eV (17%), r²SCAN 0.39 eV (18%). At the Si and Ge of a channel, its barriers counted from H₂ in the gas were on average 0.33 eV too low (21%), and its energies to free an H atom 0.48 eV too high (18%). Some of the measured barriers count from H₂ dissolved in the oxide, which could move that first error by 0.1 eV (6%) either way. Those are all in Si, SiGe, SiC or SiO₂, and no other material's, passivant's or step's energy was checked."], "members": [{"member": "0%: a vacancy of O, with orthorhombic HfO₂", "note": "In HSE06 and r²SCAN an atom over 5 Å away moves by over 0.4 Å between the ends, so the energies may include a change in the stack itself. In r²SCAN another route's end, with the products placed otherwise, lies 0.10 eV under this one's, so the barrier from there is that much higher.", "HSE06": 2.41, "HISS": 2.55, "r²SCAN": 2.38, "r²SCAN+rVV10": 2.39, "RPBE": 2.5}, {"member": "50%: a vacancy of O, with orthorhombic Hf₀.₅Zr₀.₅O₂", "note": "In HSE06 an atom over 5 Å away moves by over 0.4 Å between the ends, so the energies may include a change in the stack itself. In r²SCAN another route's end, with the products placed otherwise, lies 0.06 eV under this one's, so the barrier from there is that much higher.", "HSE06": 2.36, "HISS": 2.5, "r²SCAN": 2.34, "r²SCAN+rVV10": 2.35, "RPBE": 2.45}], "agreement": {"margin": 0.05, "all methods": {"on_each_member's_sign": {"agree": 2, "disagree": 0}, "on_each_pair's_order": {"agree": 0, "disagree": 0, "too_close_to_tell": 1}}, "HISS against HSE06": {"on_each_member's_sign": {"agree": 2, "disagree": 0}, "on_each_pair's_order": {"agree": 0, "disagree": 0, "too_close_to_tell": 1}, "mean_difference": 0.14, "mean_absolute_difference_as_percent_of_the_mean_size": 5.9, "mean_absolute_difference_in_changes_between_members_as_percent_of_their_mean_size": 0.0}, "r²SCAN against HSE06": {"on_each_member's_sign": {"agree": 2, "disagree": 0}, "on_each_pair's_order": {"agree": 0, "disagree": 0, "too_close_to_tell": 1}, "mean_difference": -0.025, "mean_absolute_difference_as_percent_of_the_mean_size": 1.0, "mean_absolute_difference_in_changes_between_members_as_percent_of_their_mean_size": 20.0}, "r²SCAN+rVV10 against HSE06": {"on_each_member's_sign": {"agree": 2, "disagree": 0}, "on_each_pair's_order": {"agree": 0, "disagree": 0, "too_close_to_tell": 1}, "mean_difference": -0.015, "mean_absolute_difference_as_percent_of_the_mean_size": 0.6, "mean_absolute_difference_in_changes_between_members_as_percent_of_their_mean_size": 20.0}, "RPBE against HSE06": {"on_each_member's_sign": {"agree": 2, "disagree": 0}, "on_each_pair's_order": {"agree": 0, "disagree": 0, "too_close_to_tell": 1}, "mean_difference": 0.09, "mean_absolute_difference_as_percent_of_the_mean_size": 3.8, "mean_absolute_difference_in_changes_between_members_as_percent_of_their_mean_size": 0.0}}}, {"quantity": "the reverse barrier, in eV", "methods_and_checks": ["Plane-wave PAW DFT, with waves that fade out about a cutoff of 510 eV and end at 561, the one k-point (¼, ¼, ¼) and 0.01 eV of Gaussian smearing. A learned potential proposed each route, and r²SCAN and HSE06 each relaxed its ends and its elastic band, unless a member's note says otherwise. The other hybrids are single points on HSE06's path, and the other functionals on r²SCAN's. Each member has its own lowest route, so the partner atoms can differ, as well as what the series changes. A route has a start and an end. Each is this route's own local minimum, with the reactants or the products side by side, and their lowest form can lie well under it. A site alone was relaxed once from the clean stack's structure, with no search for lower forms. Against 10 measured activation energies of H₂'s reaction with dangling bonds and of the H's loss, with zero-point terms, HSE06 was 0.35 eV off on average (16% of their size). That missed our marks, but beat predicting no change between like cases. The others' mean misses were: HISS 0.36 eV (17%), r²SCAN 0.39 eV (18%). At the Si and Ge of a channel, its barriers counted from H₂ in the gas were on average 0.33 eV too low (21%), and its energies to free an H atom 0.48 eV too high (18%). Some of the measured barriers count from H₂ dissolved in the oxide, which could move that first error by 0.1 eV (6%) either way. Those are all in Si, SiGe, SiC or SiO₂, and no other material's, passivant's or step's energy was checked."], "members": [{"member": "0%: a vacancy of O, with orthorhombic HfO₂", "note": "In HSE06 and r²SCAN an atom over 5 Å away moves by over 0.4 Å between the ends, so the energies may include a change in the stack itself. In r²SCAN another route's end, with the products placed otherwise, lies 0.10 eV under this one's, so the barrier from there is that much higher.", "HSE06": 2.05, "HISS": 2.26, "r²SCAN": 1.97, "r²SCAN+rVV10": 1.95, "RPBE": 1.78}, {"member": "50%: a vacancy of O, with orthorhombic Hf₀.₅Zr₀.₅O₂", "note": "In HSE06 an atom over 5 Å away moves by over 0.4 Å between the ends, so the energies may include a change in the stack itself. In r²SCAN another route's end, with the products placed otherwise, lies 0.06 eV under this one's, so the barrier from there is that much higher.", "HSE06": 2.09, "HISS": 2.31, "r²SCAN": 2.01, "r²SCAN+rVV10": 1.99, "RPBE": 1.82}], "agreement": {"margin": 0.05, "all methods": {"on_each_member's_sign": {"agree": 2, "disagree": 0}, "on_each_pair's_order": {"agree": 0, "disagree": 0, "too_close_to_tell": 1}}, "HISS against HSE06": {"on_each_member's_sign": {"agree": 2, "disagree": 0}, "on_each_pair's_order": {"agree": 0, "disagree": 0, "too_close_to_tell": 1}, "mean_difference": 0.215, "mean_absolute_difference_as_percent_of_the_mean_size": 10.4, "mean_absolute_difference_in_changes_between_members_as_percent_of_their_mean_size": null}, "r²SCAN against HSE06": {"on_each_member's_sign": {"agree": 2, "disagree": 0}, "on_each_pair's_order": {"agree": 0, "disagree": 0, "too_close_to_tell": 1}, "mean_difference": -0.08, "mean_absolute_difference_as_percent_of_the_mean_size": 3.9, "mean_absolute_difference_in_changes_between_members_as_percent_of_their_mean_size": null}, "r²SCAN+rVV10 against HSE06": {"on_each_member's_sign": {"agree": 2, "disagree": 0}, "on_each_pair's_order": {"agree": 0, "disagree": 0, "too_close_to_tell": 1}, "mean_difference": -0.1, "mean_absolute_difference_as_percent_of_the_mean_size": 4.8, "mean_absolute_difference_in_changes_between_members_as_percent_of_their_mean_size": null}, "RPBE against HSE06": {"on_each_member's_sign": {"agree": 2, "disagree": 0}, "on_each_pair's_order": {"agree": 0, "disagree": 0, "too_close_to_tell": 1}, "mean_difference": -0.27, "mean_absolute_difference_as_percent_of_the_mean_size": 13.0, "mean_absolute_difference_in_changes_between_members_as_percent_of_their_mean_size": null}}}, {"quantity": "the reaction energy, in eV", "methods_and_checks": ["Plane-wave PAW DFT, with waves that fade out about a cutoff of 510 eV and end at 561, the one k-point (¼, ¼, ¼) and 0.01 eV of Gaussian smearing. A learned potential proposed each route, and r²SCAN and HSE06 each relaxed its ends and its elastic band, unless a member's note says otherwise. The other hybrids are single points on HSE06's path, and the other functionals on r²SCAN's. Each member has its own lowest route, so the partner atoms can differ, as well as what the series changes. A route has a start and an end. Each is this route's own local minimum, with the reactants or the products side by side, and their lowest form can lie well under it. A site alone was relaxed once from the clean stack's structure, with no search for lower forms. Against 10 measured activation energies of H₂'s reaction with dangling bonds and of the H's loss, with zero-point terms, HSE06 was 0.35 eV off on average (16% of their size). That missed our marks, but beat predicting no change between like cases. The others' mean misses were: HISS 0.36 eV (17%), r²SCAN 0.39 eV (18%). At the Si and Ge of a channel, its barriers counted from H₂ in the gas were on average 0.33 eV too low (21%), and its energies to free an H atom 0.48 eV too high (18%). Some of the measured barriers count from H₂ dissolved in the oxide, which could move that first error by 0.1 eV (6%) either way. Those are all in Si, SiGe, SiC or SiO₂, and no other material's, passivant's or step's energy was checked."], "members": [{"member": "0%: a vacancy of O, with orthorhombic HfO₂", "note": "In HSE06 and r²SCAN an atom over 5 Å away moves by over 0.4 Å between the ends, so the energies may include a change in the stack itself. In r²SCAN another route's end, with the products placed otherwise, lies 0.10 eV under this one's, so the barrier from there is that much higher.", "HSE06": 0.37, "HISS": 0.29, "r²SCAN": 0.42, "r²SCAN+rVV10": 0.44, "RPBE": 0.72}, {"member": "50%: a vacancy of O, with orthorhombic Hf₀.₅Zr₀.₅O₂", "note": "In HSE06 an atom over 5 Å away moves by over 0.4 Å between the ends, so the energies may include a change in the stack itself. In r²SCAN another route's end, with the products placed otherwise, lies 0.06 eV under this one's, so the barrier from there is that much higher.", "HSE06": 0.27, "HISS": 0.19, "r²SCAN": 0.33, "r²SCAN+rVV10": 0.36, "RPBE": 0.62}], "agreement": {"margin": 0.05, "all methods": {"on_each_member's_sign": {"agree": 2, "disagree": 0}, "on_each_pair's_order": {"agree": 1, "disagree": 0}}, "HISS against HSE06": {"on_each_member's_sign": {"agree": 2, "disagree": 0}, "on_each_pair's_order": {"agree": 1, "disagree": 0}, "mean_difference": -0.08, "mean_absolute_difference_as_percent_of_the_mean_size": 25.0, "mean_absolute_difference_in_changes_between_members_as_percent_of_their_mean_size": 0.0}, "r²SCAN against HSE06": {"on_each_member's_sign": {"agree": 2, "disagree": 0}, "on_each_pair's_order": {"agree": 1, "disagree": 0}, "mean_difference": 0.055, "mean_absolute_difference_as_percent_of_the_mean_size": 17.2, "mean_absolute_difference_in_changes_between_members_as_percent_of_their_mean_size": 10.0}, "r²SCAN+rVV10 against HSE06": {"on_each_member's_sign": {"agree": 2, "disagree": 0}, "on_each_pair's_order": {"agree": 1, "disagree": 0}, "mean_difference": 0.08, "mean_absolute_difference_as_percent_of_the_mean_size": 25.0, "mean_absolute_difference_in_changes_between_members_as_percent_of_their_mean_size": 20.0}, "RPBE against HSE06": {"on_each_member's_sign": {"agree": 2, "disagree": 0}, "on_each_pair's_order": {"agree": 1, "disagree": 0}, "mean_difference": 0.35, "mean_absolute_difference_as_percent_of_the_mean_size": 109.4, "mean_absolute_difference_in_changes_between_members_as_percent_of_their_mean_size": 0.0}}}, {"quantity": "the top's height over the separated reactants, with the site neutral, any molecule in the gas and any carrier at the band edge of the material that each member names, in eV", "methods_and_checks": ["Plane-wave PAW DFT, with waves that fade out about a cutoff of 510 eV and end at 561, the one k-point (¼, ¼, ¼) and 0.01 eV of Gaussian smearing. A learned potential proposed each route, and r²SCAN and HSE06 each relaxed its ends and its elastic band, unless a member's note says otherwise. The other hybrids are single points on HSE06's path, and the other functionals on r²SCAN's. Each member has its own lowest route, so the partner atoms can differ, as well as what the series changes. A route has a start and an end. Each is this route's own local minimum, with the reactants or the products side by side, and their lowest form can lie well under it. A site alone was relaxed once from the clean stack's structure, with no search for lower forms. Against 10 measured activation energies of H₂'s reaction with dangling bonds and of the H's loss, with zero-point terms, HSE06 was 0.35 eV off on average (16% of their size). That missed our marks, but beat predicting no change between like cases. The others' mean misses were: HISS 0.36 eV (17%), r²SCAN 0.39 eV (18%). At the Si and Ge of a channel, its barriers counted from H₂ in the gas were on average 0.33 eV too low (21%), and its energies to free an H atom 0.48 eV too high (18%). Some of the measured barriers count from H₂ dissolved in the oxide, which could move that first error by 0.1 eV (6%) either way. Those are all in Si, SiGe, SiC or SiO₂, and no other material's, passivant's or step's energy was checked."], "members": [{"member": "0%: a vacancy of O, with orthorhombic HfO₂", "note": "In HSE06 and r²SCAN an atom over 5 Å away moves by over 0.4 Å between the ends, so the energies may include a change in the stack itself. In r²SCAN another route's end, with the products placed otherwise, lies 0.10 eV under this one's, so the barrier from there is that much higher.", "HSE06": 2.64, "HISS": 2.73, "r²SCAN": 2.53, "r²SCAN+rVV10": 2.41, "RPBE": 3.0}, {"member": "50%: a vacancy of O, with orthorhombic Hf₀.₅Zr₀.₅O₂", "note": "In HSE06 an atom over 5 Å away moves by over 0.4 Å between the ends, so the energies may include a change in the stack itself. In r²SCAN another route's end, with the products placed otherwise, lies 0.06 eV under this one's, so the barrier from there is that much higher.", "HSE06": 2.6, "HISS": 2.68, "r²SCAN": 2.49, "r²SCAN+rVV10": 2.38, "RPBE": 2.96}], "agreement": {"margin": 0.05, "all methods": {"on_each_member's_sign": {"agree": 2, "disagree": 0}, "on_each_pair's_order": {"agree": 0, "disagree": 0, "too_close_to_tell": 1}}, "HISS against HSE06": {"on_each_member's_sign": {"agree": 2, "disagree": 0}, "on_each_pair's_order": {"agree": 0, "disagree": 0, "too_close_to_tell": 1}, "mean_difference": 0.085, "mean_absolute_difference_as_percent_of_the_mean_size": 3.2, "mean_absolute_difference_in_changes_between_members_as_percent_of_their_mean_size": null}, "r²SCAN against HSE06": {"on_each_member's_sign": {"agree": 2, "disagree": 0}, "on_each_pair's_order": {"agree": 0, "disagree": 0, "too_close_to_tell": 1}, "mean_difference": -0.11, "mean_absolute_difference_as_percent_of_the_mean_size": 4.2, "mean_absolute_difference_in_changes_between_members_as_percent_of_their_mean_size": null}, "r²SCAN+rVV10 against HSE06": {"on_each_member's_sign": {"agree": 2, "disagree": 0}, "on_each_pair's_order": {"agree": 0, "disagree": 0, "too_close_to_tell": 1}, "mean_difference": -0.225, "mean_absolute_difference_as_percent_of_the_mean_size": 8.6, "mean_absolute_difference_in_changes_between_members_as_percent_of_their_mean_size": null}, "RPBE against HSE06": {"on_each_member's_sign": {"agree": 2, "disagree": 0}, "on_each_pair's_order": {"agree": 0, "disagree": 0, "too_close_to_tell": 1}, "mean_difference": 0.36, "mean_absolute_difference_as_percent_of_the_mean_size": 13.7, "mean_absolute_difference_in_changes_between_members_as_percent_of_their_mean_size": null}}}]}